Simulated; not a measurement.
{"material": "amorphous Si₀.₇Hf₀.₃O₂ on GaN", "family": "amorphous insulators on GaN and silicon carbide", "design": {"channel": "GaN", "host": "Si", "guest": "Hf", "share": 0.3, "nitrogen": 0}, "what": "one cell of amorphous Si₀.₇Hf₀.₃O₂", "formula": "Hf11O74Si26", "method": "Quenched from the melt with the learned potential PET-MAD, which also gave the vibrations, and relaxed with its cell in r²SCAN (our DFT code). The gap with vibrations is from one snapshot, so its difference from the gap at rest is noisy. A gap is at Γ. It passes over one filled level for every 20 anions, and up to as many empty ones that are spread over fewer than ten atoms. The optical permittivity is from r²SCAN in VASP.", "check_against_measurements": {"summary": "Barriers for holes were compared with 18 photoemission values from three groups, mostly of simple oxides on GaN. A change of insulator within one group's values was 0.63 eV off, against 1.03 eV for predicting no change, but among the metal oxides alone it was hardly better than predicting no change. Barriers for electrons failed the same check (1.6 eV off, no better than no change), and oxynitrides, the interface's own dipole and the other properties are unchecked.", "properties": {"barrier for holes": {"bar": "missed, with an error in a change of 0.63 eV, where 0.5 was allowed and predicting no change gives 1.03", "least_change_taken_as_resolved": "0.65 eV"}}, "failed": {"barrier for electrons": "an error in a change of 1.63 eV, against a bar of 0.50 and 1.60 for predicting no change"}}, "caveats": ["The hybrid's gaps of these glasses can miss those of real films by about 2 eV either way. Silica's is 9.9 eV against a measured 8.9 (Afanas'ev and Stesmans, 2000), and MgO's barriers on GaN are 2.3 eV for holes and 0.1 for electrons, against a measured 1.2 and 2.8 (Supardan and colleagues, 2019)."], "caution": "Some of these results are doubtful; see the notes after them.", "quench_ps": 13.8, "partly_crystallised": false, "density_g_cm3": 3.359, "optical_permittivity_zz": 2.321, "gap_ev": {"r2scan": 5.598, "hse06": 6.633, "dielectric_dependent_pbe0": 9.173, "dielectric_dependent_pbe0_with_vibrations": 8.801}, "cations": {"Hf": {"anions_around": 4.727, "median_bond_angstrom": 1.95}, "Si": {"anions_around": 4.0, "median_bond_angstrom": 1.623}}, "largest_force_left_ev_angstrom": 0.051, "structure_from_learned_potential": {"lattice_angstrom": [[12.277, 0.0, 0.0], [0.0, 12.277, 0.0], [0.0, 0.0, 12.277]], "sites_fractional": [["O", 0.7848, 0.1081, 0.2264], ["O", 0.2598, 0.3273, 0.5001], ["O", 0.6154, 0.0623, 0.4188], ["O", 0.311, 0.618, 0.6013], ["Si", 0.8871, 0.0733, 0.3065], ["Si", 0.4821, 0.0628, 0.4248], ["Hf", 0.8155, 0.7989, 0.3412], ["Si", 0.6993, 0.7113, 0.1468], ["O", 0.4391, 0.0601, 0.2986], ["O", 0.4216, 0.7316, 0.8119], ["O", 0.7066, 0.8449, 0.1648], ["Si", 0.307, 0.9486, 0.5345], ["O", 0.6711, 0.8363, 0.6913], ["O", 0.788, 0.8955, 0.9399], ["O", 0.0672, 0.2216, 0.4708], ["Si", 0.9637, 0.3801, 0.6635], ["Hf", 0.3022, 0.4291, 0.3824], ["O", 0.9424, 0.7636, 0.9919], ["O", 0.2575, 0.3169, 0.0999], ["Hf", 0.281, 0.1273, 0.738], ["O", 0.9987, 0.1637, 0.9123], ["Si", 0.8666, 0.658, 0.9676], ["O", 0.4481, 0.1728, 0.4879], ["Si", 0.8008, 0.5596, 0.7458], ["O", 0.4244, 0.2346, 0.7002], ["O", 0.7105, 0.4841, 0.808], ["Si", 0.3248, 0.2684, 0.2015], ["O", 0.5747, 0.663, 0.1528], ["O", 0.153, 0.5292, 0.051], ["O", 0.997, 0.4656, 0.1858], ["O", 0.0814, 0.393, 0.602], ["O", 0.7445, 0.6179, 0.6436], ["O", 0.7596, 0.0624, 0.772], ["Si", 0.0291, 0.4555, 0.3124], ["O", 0.143, 0.7234, 0.3407], ["O", 0.0193, 0.3655, 0.9933], ["O", 0.7442, 0.2784, 0.8359], ["O", 0.5118, 0.6564, 0.5383], ["O", 0.9864, 0.3229, 0.7788], ["Si", 0.0811, 0.0613, 0.9336], ["Si", 0.7124, 0.1525, 0.8561], ["Si", 0.4072, 0.5837, 0.5163], ["O", 0.894, 0.9548, 0.1049], ["O", 0.9446, 0.7544, 0.422], ["O", 0.7759, 0.6719, 0.2464], ["O", 0.5364, 0.9177, 0.869], ["O", 0.8579, 0.1729, 0.4049], ["O", 0.2363, 0.6571, 0.906], ["Si", 0.4527, 0.7037, 0.1209], ["O", 0.1498, 0.0923, 0.0442], ["Si", 0.6547, 0.3672, 0.7919], ["Si", 0.2243, 0.7182, 0.5976], ["O", 0.5697, 0.0289, 0.1243], ["O", 0.3956, 0.7658, 0.2219], ["O", 0.1813, 0.0633, 0.8458], ["O", 0.8425, 0.6458, 0.8371], ["O", 0.4745, 0.7879, 0.0211], ["Si", 0.052, 0.6803, 0.4246], ["Hf", 0.6871, 0.9266, 0.816], ["O", 0.5387, 0.3444, 0.8594], ["Si", 0.0303, 0.4797, 0.0591], ["Si", 0.9139, 0.8919, 0.9924], ["Hf", 0.6821, 0.1909, 0.3565], ["O", 0.2458, 0.2015, 0.2816], ["O", 0.6199, 0.3448, 0.668], ["O", 0.2743, 0.8205, 0.5296], ["Si", 0.4446, 0.8318, 0.9017], ["O", 0.8961, 0.307, 0.5724], ["O", 0.3483, 0.5836, 0.3975], ["O", 0.9483, 0.3615, 0.3627], ["Si", 0.4845, 0.2295, 0.8193], ["Hf", 0.2596, 0.198, 0.9946], ["O", 0.0112, 0.0965, 0.2811], ["O", 0.3906, 0.3564, 0.2714], ["Hf", 0.7317, 0.0005, 0.1013], ["O", 0.3632, 0.6111, 0.0782], ["O", 0.3984, 0.1766, 0.1292], ["O", 0.5801, 0.21, 0.237], ["Si", 0.9425, 0.2678, 0.4541], ["Hf", 0.6491, 0.7258, 0.5806], ["O", 0.9005, 0.4905, 0.6924], ["Hf", 0.2393, 0.7962, 0.2387], ["Si", 0.2876, 0.7499, 0.8288], ["Si", 0.044, 0.2868, 0.8907], ["O", 0.0094, 0.5605, 0.3885], ["O", 0.2072, 0.95, 0.2398], ["O", 0.5812, 0.1413, 0.8251], ["O", 0.7049, 0.7886, 0.4498], ["Hf", 0.5089, 0.3082, 0.5569], ["O", 0.8591, 0.9551, 0.3488], ["O", 0.7511, 0.6703, 0.0309], ["Si", 0.1503, 0.2879, 0.5563], ["O", 0.1772, 0.28, 0.8827], ["O", 0.1575, 0.4292, 0.3197], ["O", 0.3132, 0.8654, 0.8958], ["O", 0.1096, 0.68, 0.5453], ["Hf", 0.1646, 0.0739, 0.3249], ["O", 0.2112, 0.7582, 0.7229], ["O", 0.6306, 0.3043, 0.4508], ["O", 0.0117, 0.9507, 0.9255], ["O", 0.4291, 0.9565, 0.4822], ["Si", 0.501, 0.1135, 0.1932], ["O", 0.9382, 0.5557, 0.005], ["O", 0.3808, 0.175, 0.884], ["Si", 0.2365, 0.6304, 0.0355], ["O", 0.3143, 0.9967, 0.657], ["O", 0.4345, 0.4508, 0.522], ["O", 0.1762, 0.2036, 0.6519], ["O", 0.7288, 0.1069, 0.9777], ["O", 0.1905, 0.7345, 0.1021], ["O", 0.2192, 0.0185, 0.4654]]}, "structure_after_r2scan": {"lattice_angstrom": [[12.183, -0.495, -0.285], [-0.495, 12.412, -0.26], [-0.285, -0.26, 12.708]], "sites_fractional": [["O", 0.7754, 0.0972, 0.2458], ["O", 0.2627, 0.3476, 0.5202], ["O", 0.6083, 0.0793, 0.4283], ["O", 0.3317, 0.6237, 0.5849], ["Si", 0.8738, 0.0669, 0.3279], ["Si", 0.474, 0.0766, 0.4312], ["Hf", 0.8472, 0.7933, 0.353], ["Si", 0.6873, 0.7268, 0.1227], ["O", 0.4294, 0.0714, 0.3071], ["O", 0.4043, 0.6905, 0.8055], ["O", 0.6724, 0.8524, 0.1015], ["Si", 0.2998, 0.9518, 0.5336], ["O", 0.7078, 0.8456, 0.6635], ["O", 0.814, 0.8779, 0.8951], ["O", 0.0664, 0.24, 0.4854], ["Si", 0.968, 0.3866, 0.6717], ["Hf", 0.3069, 0.427, 0.3951], ["O", 0.9395, 0.7796, 0.0249], ["O", 0.263, 0.3292, 0.1242], ["Hf", 0.2753, 0.1341, 0.7379], ["O", 0.9842, 0.1633, 0.909], ["Si", 0.8748, 0.6632, 0.9928], ["O", 0.4442, 0.1846, 0.4949], ["Si", 0.8267, 0.5553, 0.7744], ["O", 0.4234, 0.242, 0.7055], ["O", 0.7461, 0.4699, 0.8337], ["Si", 0.3189, 0.2623, 0.2162], ["O", 0.5649, 0.6635, 0.1313], ["O", 0.1401, 0.5155, 0.0408], ["O", 0.0042, 0.4268, 0.1782], ["O", 0.0925, 0.4018, 0.6296], ["O", 0.7544, 0.6134, 0.6888], ["O", 0.7182, 0.0682, 0.7658], ["Si", 0.0317, 0.4455, 0.3031], ["O", 0.1875, 0.7, 0.3165], ["O", 0.971, 0.3752, 0.9754], ["O", 0.7347, 0.2649, 0.8644], ["O", 0.5426, 0.6634, 0.5437], ["O", 0.9682, 0.3105, 0.7714], ["Si", 0.0762, 0.0753, 0.929], ["Si", 0.6811, 0.1413, 0.8636], ["Si", 0.4344, 0.5849, 0.5192], ["O", 0.8703, 0.9716, 0.0857], ["O", 0.0029, 0.7717, 0.3754], ["O", 0.7644, 0.7251, 0.2303], ["O", 0.544, 0.8766, 0.8338], ["O", 0.8585, 0.1736, 0.4175], ["O", 0.21, 0.6412, 0.8921], ["Si", 0.4464, 0.7054, 0.0958], ["O", 0.1511, 0.1203, 0.0344], ["Si", 0.6698, 0.3605, 0.8106], ["Si", 0.2351, 0.706, 0.5818], ["O", 0.5548, 0.0414, 0.1372], ["O", 0.3978, 0.7768, 0.1897], ["O", 0.1666, 0.0813, 0.838], ["O", 0.8805, 0.6386, 0.8664], ["O", 0.4697, 0.7808, 0.9973], ["Si", 0.0831, 0.6747, 0.3872], ["Hf", 0.6973, 0.9166, 0.7991], ["O", 0.548, 0.3584, 0.8648], ["Si", 0.0135, 0.4724, 0.0608], ["Si", 0.9095, 0.899, 0.9891], ["Hf", 0.6848, 0.204, 0.3728], ["O", 0.2296, 0.1911, 0.2792], ["O", 0.6368, 0.3359, 0.6874], ["O", 0.2759, 0.8226, 0.5395], ["Si", 0.4432, 0.804, 0.8763], ["O", 0.8975, 0.3282, 0.5677], ["O", 0.3836, 0.5724, 0.3988], ["O", 0.9482, 0.3604, 0.3641], ["Si", 0.4756, 0.2477, 0.8265], ["Hf", 0.25, 0.2399, 0.9954], ["O", 0.0002, 0.0764, 0.302], ["O", 0.3899, 0.342, 0.3005], ["Hf", 0.7117, 0.0078, 0.1064], ["O", 0.3495, 0.6092, 0.0568], ["O", 0.3932, 0.1831, 0.1442], ["O", 0.5836, 0.219, 0.2543], ["Si", 0.9454, 0.279, 0.4602], ["Hf", 0.6942, 0.7082, 0.5892], ["O", 0.9201, 0.4977, 0.7096], ["Hf", 0.2428, 0.7953, 0.2103], ["Si", 0.2738, 0.7193, 0.8122], ["Si", 0.0158, 0.2909, 0.8893], ["O", 0.008, 0.5659, 0.3449], ["O", 0.1938, 0.9403, 0.2256], ["O", 0.5479, 0.1472, 0.8472], ["O", 0.7825, 0.7243, 0.4685], ["Hf", 0.5201, 0.3159, 0.5716], ["O", 0.8385, 0.9505, 0.372], ["O", 0.7484, 0.6659, 0.028], ["Si", 0.1545, 0.3036, 0.5743], ["O", 0.15, 0.3095, 0.9025], ["O", 0.159, 0.4298, 0.332], ["O", 0.3152, 0.8422, 0.8632], ["O", 0.1286, 0.659, 0.5078], ["Hf", 0.1585, 0.055, 0.3197], ["O", 0.2011, 0.718, 0.7034], ["O", 0.639, 0.3118, 0.47], ["O", 0.0187, 0.9566, 0.9388], ["O", 0.4209, 0.9701, 0.4848], ["Si", 0.4931, 0.1239, 0.2067], ["O", 0.9344, 0.5699, 0.0528], ["O", 0.3613, 0.2158, 0.8845], ["Si", 0.2206, 0.6211, 0.0176], ["O", 0.301, 0.0095, 0.6501], ["O", 0.457, 0.4569, 0.5397], ["O", 0.1793, 0.2161, 0.6591], ["O", 0.7034, 0.0739, 0.967], ["O", 0.1803, 0.7254, 0.081], ["O", 0.2108, 0.0039, 0.4559]]}, "notes_on_the_results": {"known_limit": "Against 12 measured cases on GaN and SiC, ten of this method's conduction edges were within about 0.8 eV, as often high as low. MgO's was about 3 eV too low, and that of an oxide of Al and Ti 1.5 eV too high. So a change in the barrier for electrons between insulators was no better than predicting none. "}, "run_times": ["r²SCAN and HSE06 on the channel's crystal in our DFT code (4 atoms): 11 s on 16 vCPUs (Intel Xeon).", "melt, quench and vibrations of the glass with PET-MAD, 6 runs (111 atoms): 2,100 to 2,562 s each on 4 vCPUs (AMD EPYC).", "r²SCAN relaxation of the glass in our DFT code, 6 runs (111 atoms): 136 to 384 s each on 16 vCPUs (AMD EPYC, Intel Xeon).", "levels of the glass in our DFT code, once with HSE06 and twice with dielectric-dependent PBE0, 6 runs (111 atoms): 381 to 595 s each on 16 vCPUs (AMD EPYC, Intel Xeon).", "melt and quench of the insulator on the channel with PET-MAD, 10 runs (297 atoms): 703 to 1,660 s each on 16 vCPUs (AMD EPYC, Intel Xeon).", "r²SCAN relaxation of the stack in our DFT code, 10 runs (387 atoms): 395 to 1,138 s each on 16 vCPUs (AMD EPYC, Intel Xeon)."]}